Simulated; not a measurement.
{"fragment": "AlH(CH3)2", "formula": "AlC2H7", "covered_by": "F*, 10 in the cell, or 9.8 a nm²", "face": "IrAl(110)", "about": "Part of a network of reactions for the thermal atomic layer deposition of IrAl on itself. The slab was cut from the crystal at rev-vdW-DF2's lattice (a = 3.006 Å), and is 6.5 Å thick, with its lowest 50% of atoms held and Al and Ir outermost. In rev-vdW-DF2 it had the lowest surface energy, by only 1 to 3%, of 8 endings of 5 low-index faces that aren't polar, each in its smallest cell, at chemical potentials midway between those of the film's equilibria with its two neighbouring solids. In rev-vdW-DF2's tests of this slab with Cl, CO and an adatom, a finer k-mesh than the energies' moved an energy of adsorption by up to 0.04 eV (2.2%), a wider cell (where the site was the same) by 0.02 eV (1.0%), and more held layers by 0.08 eV (4.1%), where the percentages are of those energies' mean size.", "method": "Plane-wave PAW DFT in our DFT code. rev-vdW-DF2 made the structures and vibrations, from starts that learned potentials proposed, and r²SCAN+rVV10, optB88-vdW and RPBE are single points on those structures. optB88-vdW is close kin to rev-vdW-DF2, so their agreement shows little. RPBE has no dispersion, so it binds large fragments too weakly, to the slab and to each other. A star marks what is adsorbed. Energies are electronic, with no zero-point energy unless they say so. PET-MAD ran with D3 dispersion. The slab is Al32Ir32, with its lowest 32 atoms held, in a cell of 1.02 nm² by 25 Å, with a dipole correction. Its k-mesh is 2×2 shifted for structures and 3×3 for energies, which are extrapolated from a Gaussian smearing of 0.2 eV. Each energy had a search for lower electronic states. rev-vdW-DF2's also tested for a magnet, and the other methods have spin only where it found one. In a bond or a structure the slab's atoms are marked (s) and the layer's (l), and z is from the slab's highest atom under the layer alone. Atoms count as bonded within 1.22 times the sum of their covalent radii plus 0.1 Å, and hollows of different stacking aren't told apart. Wavenumbers are with the slab held still, so by the reduced mass the stretch of a bond to one of its atoms is too low, by up to about half where that atom is much the lighter. The layer is held still too, so the stretch of a heavy atom's bond to one of its light atoms can be several times too low. The layer's copies are spectators, and whatever the equation names is added to them. Every structure has that same count, which stay whole on the slab but are arranged anew, and its energy is taken against the layer alone, as its own search arranged it, which needn't be the lowest way. What is added can squeeze the spectators into the rest of a small cell, which can cost more than on a wide face at this coverage. Only a metal atom that is added, bare or in a complex, may bond to spectators, and not if one of its ligands is their like. Any other bond to one counts as another species, and so as another step. Whether such a layer would form, or last at a process's temperature, isn't tested here.", "the_layer_alone_in_rev-vdW-DF2": {"copies_by_their_bonds": {"F to 1 Al": 4, "F to 2 Al and 1 Ir": 2, "F to 1 Al and 1 Ir": 2, "F to 2 Al": 2}, "it_rebuilds_the_face": "It moves atoms of the slab by up to about 1.5 Å."}, "known_errors": ["Against 9 binding energies of H, O and small molecules on Ru, Rh and Ir, derived from measurements, the mean absolute error was 0.33 eV (29% of the mean size) in rev-vdW-DF2, 0.49 (43%) in r²SCAN+rVV10, 0.33 (29%) in optB88-vdW and 0.29 (25%) in RPBE. In rev-vdW-DF2, all of them were too strong. RPBE's error is mostly that of NH₃ and two alkanes, which it binds too weakly or not at all. In rev-vdW-DF2, 7 differences between them of over 0.2 eV (0.61 on average) were 25% off, and 100% had the right sign. So rev-vdW-DF2 missed our pass mark (0.2 eV and 25%, with differences under 50% off and 85% right in sign). Trends between faces are barely tested. No measured case had a halogen, a precursor or a large ligand, or was on Mo or a compound.", "In all 26 whole reactions that were checked against tabulated enthalpies (of metal halides, carbonyls and RuO₄), all four methods put the way from the gaseous precursor to the film too far uphill, by a mean 1.6 to 1.9 eV a molecule (47% to 57% of the mean size). Their spread doesn't show this error, and how it's shared among the steps is unknown.", "That check is of clean faces. Among spectators only two values were checked, water's binding among O on Ru and CO's barrier to burning among O on Rh (with 0.44 of a layer, against the measured 0.5), and the mean absolute error was 0.18 eV (20% of the mean size) in rev-vdW-DF2, 0.33 (37%) in r²SCAN+rVV10, 0.18 (21%) in optB88-vdW and 0.27 (30%) in RPBE. These are too few for a pass.", "A lower arrangement may exist. A fragment that is no step's reactant has seldom had such a start.", "Of 161 random states and tops on covered faces, a search twice as long from another seed found one lower by over 0.1 eV for 29 (18%), by 1.12 eV at most, and only a higher one for 25. It found one for 1 of the 2 that had none.", "In 14 random cases with no spin in the narrower cells, VASP's r²SCAN+rVV10 gave the saddles' heights over their two ends within 0.008 eV of this program's on average (1.0% of their mean size), and 0.04 eV at worst."], "search": "The learned potential PET-MAD relaxed 112 starts, and then 96 changes to the lowest. The starts brought the free molecule down onto the layer or into a hole in it, or took its poses from the clean face, so a lower form may lie behind a barrier. One more had DFT's state on the clean face, held while the spectators settled. Some were set aside, as it broke up (22 starts); one of the slab's atoms left its site (4 starts). Another learned potential relaxed the lowest again. DFT relaxed 5 of the proposed structures.", "reaction": "AlH(CH3)2(g) → AlH(CH3)2*", "its_energy_eV": {"covered": {"rev-vdW-DF2": -4.08, "r²SCAN+rVV10": -4.69, "optB88-vdW": -3.93, "RPBE": -3.05, "range": "1.64 eV, 42% of their mean size (0.76 eV without RPBE)", "signs": "agree"}}, "entrance": "PET-MAD pressed the molecule through the layer onto the slab and lifted it off in several ways, and DFT relaxed only the highest point of the lowest one or two, with the height of its centre held and springs that keep its bonds from stretching far, which can raise it. A point whose layer then moved by over 0.8 Å is passed over, so the easiest way in may be lower. It lay 3.6 Å from the slab, and at -0.83 eV against the free molecule in rev-vdW-DF2. So no clear barrier over the gas was seen, but the potential may hide one further in.", "in_rev-vdW-DF2": {"bonded": "Al to 2 Al and 2 Ir; C to 1 Ir; H to 1 Ir; Al to a spectator's F (×2)", "bonds_to_the_slab_Å": {"Al1–Ir(s)": [2.73, 2.86], "Al1–Al(s)": [2.89, 2.95], "C6–Ir(s)": [2.25], "H10–Ir(s)": [1.64]}, "own_bonds_Å": {"Al1–C2": 1.94, "Al1–C6": 2.28, "Al1–H10": 1.98}, "bader_charge_e": 1.16, "bader_charges_e": {"Al1": 2.36, "C2": -0.7, "C6": -0.45}, "work_function_eV": {"the_layer_alone": 6.72, "with_it": 6.28}, "wavenumbers_cm-1": "71 96 151 174 209 218 273 300 308 385 446 644 664 698 706 787 815 1192 1243 1400 1403 1412 1464 1954 2900 2940 2979 3003 3009 3031", "to_the_nearest_spectators_Å": ["Al1–F(l) 1.92", "Al1–F(l) 1.94", "H7–F(l) 2.39"], "structure_Å": "Al1 0.00 0.00 0.86; C2 0.45 0.43 2.70; H3 -0.35 0.10 3.38; H4 0.54 1.52 2.82; H5 1.39 -0.04 3.02; C6 -1.32 -1.86 0.79; H7 -1.83 -2.84 0.84; H8 -0.39 -2.08 1.36; H9 -1.98 -1.21 1.37; H10 1.15 1.41 0.09; Al(s) 1.53 -1.26 -1.32; Al(s) -1.94 1.16 -0.95; Ir(s) 0.63 1.29 -1.47; Ir(s) -1.15 -1.33 -1.40; F(l) 1.48 -1.16 0.46; F(l) -1.66 1.00 0.82; F(l) -1.30 -4.98 -0.08"}, "notes": ["So that value says nothing of the layer's effect, and isn't given."], "doubts": ["Some of these results are doubtful; see the notes after them."], "notes_on_the_results": {"doubts": ["AlH(CH3)2*, with the layer, moves an atom of the slab by about 1.69 Å, so it doesn't simply lie on the face as that was cut.", "In rev-vdW-DF2 1 of 5 starts of AlH(CH3)2* didn't stay as they were. The lowest of those became Al(CH3)2* + H*, 0.86 eV above the given state, which may be short-lived.", "On PET-MAD 22 of 112 starts of AlH(CH3)2* broke up, so it may split where it reaches the slab, as most of those starts put it in a ready hole in the layer. Its state is only the lowest that stayed whole."]}, "run_times": ["a search for a fragment's layers with the learned potential PET-MAD (84 atoms): 1,885 s on 16 vCPUs (AMD EPYC).", "anneals by molecular dynamics, and relaxations with a learned potential, and not DFT (74 atoms): 93 s on one shared H100.", "relaxations with a learned potential, and not DFT, 2 runs (74 to 84 atoms): 1 to 2 s each on one shared H100.", "rev-vdW-DF2 relaxation of a slab in our DFT code, 10 runs (74 to 84 atoms): 43 to 336 s each on 16 vCPUs (AMD EPYC, Intel Xeon).", "rev-vdW-DF2 single point on a slab in our DFT code, with a search for lower electronic states, 5 runs (74 to 84 atoms): 24 to 710 s each on 16 vCPUs (AMD EPYC, Intel Xeon).", "a search for a fragment's poses with the learned potential PET-MAD (74 atoms): 542 s on 16 vCPUs (AMD EPYC).", "a search for a fragment's poses among spectators with the learned potential PET-MAD (84 atoms): 1,240 s on 16 vCPUs (AMD EPYC).", "a search for spectators' places around a held fragment with the learned potential PET-MAD (84 atoms): 322 s on 16 vCPUs (Intel Xeon).", "r²SCAN+rVV10 single point on a slab in our DFT code, with a search for lower electronic states, 3 runs (74 to 84 atoms): 108 to 492 s each on 16 vCPUs (AMD EPYC).", "optB88-vdW single point on a slab in our DFT code, with a search for lower electronic states, 3 runs (74 to 84 atoms): 34 to 778 s each on 16 vCPUs (AMD EPYC, Intel Xeon).", "RPBE single point on a slab in our DFT code, with a search for lower electronic states, 3 runs (74 to 84 atoms): 72 to 261 s each on 16 vCPUs (AMD EPYC, Intel Xeon).", "rev-vdW-DF2 force constants of an adsorbate by finite differences in our DFT code, 2 runs (84 atoms): 397 to 607 s each on 16 vCPUs (AMD EPYC, Intel Xeon).", "rev-vdW-DF2 relaxation with a molecule's height held in our DFT code, with the learned potential PET-MAD choosing the steps (84 atoms): 112 s on 16 vCPUs (AMD EPYC)."]}